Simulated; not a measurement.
{"formula": "Sc2CoZn", "space_group": "P4/mmm", "property": "optical response and colour of a metal", "method": {"name": "r²SCAN", "program": "dft", "known_error": "In our tests on 21 metals, its reflectance near 633 nm missed the measured one by 4 percentage points in the median, but by 19 to 28 in copper, TiN and AuAl₂, and in an earlier test by 38 in VN."}, "notes": ["The spectrum is that of independent particles, without local fields or spin–orbit coupling. The free electrons' damping isn't calculated, but taken as 0.1 eV. The transitions between bands are smeared by 0.1 eV, and their lifetimes, which would smooth peaks and dips, are left out.", "A reflectance is a flat surface's at normal incidence, and the colour is that of its mirror reflection in daylight. They and ε are means over polarisations. The film is free-standing and has that mean ε, and the sunlight is AM1.5G. The sphere is far smaller than the wavelength, and a value for a range is a mean over photon energy. The dip is the lowest clear local minimum from 390 to 750 nm, and its place is only rough.", "These are the figures of the magnetic order that is given, and can change much with that order. The plasma energy and colour can be far off if the moments are false.", "The lowest plasmon is taken as the first energy at which ε₁ rises through zero with an ε₂ under 2, or under 5 if that zero is sharp. The strongest peak of energy loss can lie far higher. Over 8 eV ε₁ often grazes zero, so the plasmon can be many eV wide, and another zero could have counted. Its energy hasn't been tested against measurement.", "The remaining notes are on the crystal's structure and ground state.", "r²SCAN can give a metal moments that are too large, or that the real one lacks, and can choose the wrong order."], "structure": {"cell": {"a": 3.206, "c": 6.665}, "sites": [["Sc", "2g", 0, 0, 0.2292], ["Co", "1c", 0.5, 0.5, 0], ["Zn", "1d", 0.5, 0.5, 0.5]], "relaxed_in": "r²SCAN", "starting_structure": "a calculated one, made by putting other elements into a structure from the Materials Project or the Crystallography Open Database and relaxing it with the learned potential PET-OMat"}, "values": {"unscreened_plasma_energy_of_free_electrons_eV": 4.1, "least_unscreened_plasma_energy_over_polarisations_eV": 2.62, "polarisation_of_plasmon_and_onset": "across c", "lowest_plasmon_eV": 13.57, "interband_onset_eV": null, "reflectance_percent": {"450 nm": 42, "550 nm": 45, "633 nm": 43, "650 nm": 43}, "permittivity_at_633_nm": {"ε1": 3.9, "ε2": 13}, "dip_in_reflectance": {"wavelength_nm": 410, "reflectance_percent": 41}, "interband_ε2": {"0.5 eV": 40, "0.75 eV": 40, "1 eV": 19, "1.25 eV": 14, "1.5 eV": 13, "2 eV": 13, "3 eV": 12, "5 eV": 8.5}, "colour_CIELAB": {"L*": 72, "a*": -2, "b*": 2, "C*": 3}, "sunlight_absorbed_by_an_opaque_piece_percent": 48, "daylight_through_a_10_nm_film_percent": 31, "width_of_hyperbolic_range_eV": 0.0, "absorption_of_a_small_sphere_in_water_um2_per_um3": {"400 to 700 nm": 16, "700 to 1350 nm": 9.3}, "mean_interband_ε2_from_800_to_2500_nm": 25}, "ground_state": {"method": "r²SCAN", "program": "dft", "energy_above_hull_meV_per_atom": 0, "magnetic_order": "antiferromagnetic"}, "notes_on_the_results": {"notes": ["The free electrons' plasma energy is 4.10 eV (4.7 across c and 2.6 along c). The plasmon is given for light polarised across c, where the crystal conducts best. That polarisation's ε₁ first rises through zero at 1.52 eV, but with an ε₂ of 11 that is too damped to count as a plasmon. The lowest zero that is sharp, or has little loss, is the plasmon at 13.57 eV.", "Up to 8 eV, the mean ε₂ of the transitions between bands has a local peak of 14 at 3.5 eV. For light polarised across c, the ε₂ of the transitions between bands is already over 1 at 0.3 eV, the lowest energy that is looked at, so no onset is given. A clear window, in which it stays under 1 just above the plasmon, is looked for only where the plasmon lies under 5 eV.", "The absorption of a small sphere of it in water has no strong, clear peak between 0.5 and 5 eV, but rises to 63 μm² per μm³ by 5 eV. The sphere's plasmon needs ε₁ near −3.5 and a small ε₂.", "From 0.35 eV to 0.80 eV, ε₁ is negative for one polarisation and positive for another, and that is the widest of several such stretches. But to count as hyperbolic it has to be larger in size than ε₂ in both, and no such range is 0.05 eV wide. Within that stretch it comes nearest at 0.56 eV, where ε is −68 + 52i across c and 42 + 46i along c."]}, "run_times": {"this_property": ["r²SCAN single point with independent-particle optics (8 atoms, 1,536 k-points, 71 empty bands, k·p interpolation between the k-points, spin-polarised): 23 min on 16 vCPUs (AMD EPYC)."]}}